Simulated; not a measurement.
{"formula": "Bi2Se3", "space_group": "C2/m", "property": "Seebeck coefficient against doping and temperature", "of": {"carriers": "electrons"}, "method": {"name": "Boltzmann equation at a constant relaxation time, on r²SCAN's bands with spin–orbit coupling and without rVV10", "program": "The DFT code and BoltzTraP2 26.3.1", "known_error": "In our tests on 18 doped crystals with gaps under 1 eV in r²SCAN, it missed 76 measured coefficients by 24 μV/K in the median, and nine in ten by under 100. Our checks add no k-points between the lines that a note describes, so a value can occasionally be off by several times what they show, above all where many bands cross near an edge, as in a supercell."}, "notes": ["The undoped values hang on the gap, and the coefficient above all on the assumption that electrons and holes have the same relaxation time. At 300 K they hold only for a perfect crystal, since a real one's defects can outnumber so few carriers.", "Each mass is that of one parabolic band with as many electrons and the same conductivity or Seebeck coefficient. Those are of the electrons alone, and count the undoped crystal's own among them.", "The values without an axis are for grains of all orientations side by side. In so low a symmetry the axes are the conductivity's principal ones, which are found anew at each doping and temperature.", "While one sign of carrier conducts, the coefficient depends on how the relaxation time changes with energy, and not on its length. The second set of values has scattering in proportion to the density of states, which in doped crystals missed measurements by more, nearly always falling short, and sometimes had the wrong sign.", "The highest power factor is sought among the dopings of 10¹⁷ to 10²¹ per cm³ that give the coefficient the carriers' own sign, and leave the Fermi level within 0.5 eV of the gap.", "Doping only moves the Fermi level in the static crystal's bands, which is crude at 10²¹ per cm³. Phonon drag and polarons are left out, and whether the crystal can be so doped or so heated isn't calculated.", "The remaining notes are on the crystal's structure and ground state.", "The ground state's two gaps alone don't show whether spin–orbit coupling has inverted the bands.", "Without spin–orbit coupling, the gap in r²SCAN+rVV10 of a compound of Pb, Bi or Po can be far wider than the real one, as it is in PbTe and Bi₂Te₃.", "With spin–orbit coupling a gap in r²SCAN+rVV10 is usually too narrow, unless the bands are inverted, so it needn't be nearer the real one than the gap without."], "caution": "Some of these results are doubtful; see the notes after them.", "structure": {"cell": {"a": 14.923, "b": 4.044, "c": 9.557, "beta": 93.8}, "sites": [["Bi", "4i", 0.0217, 0, 0.2916], ["Bi", "4i", 0.2331, 0, 0.6989], ["Se", "4i", 0.1705, 0, 0.1391], ["Se", "4i", 0.3597, 0, 0.5049], ["Se", "4i", 0.4323, 0, 0.1439]], "relaxed_in": "r²SCAN+rVV10", "starting_structure": "a calculated one from the Materials Cloud three-dimensional crystals database, as copied in the data set Massive Atomic Diversity"}, "values": {"net_doping_per_cm3": [1e+18, 1e+19, 1e+20, 1e+21], "seebeck_coefficient_microvolt_per_K": {"300 K": [-368, -184, -61, null], "600 K": [-259, -268, -117, -17], "900 K": [-123, -196, -158, -36]}, "seebeck_coefficient_with_scattering_by_density_of_states_microvolt_per_K": {"300 K": [-306, -132, -15, null], "600 K": [-330, -210, -50, 27], "900 K": [-234, -214, -85, 28]}, "seebeck_coefficient_by_axis_microvolt_per_K": {"best conducting": {"300 K": [-375, -189, -54, null], "600 K": [-306, -266, -104, -18], "900 K": [-150, -207, -142, -36]}, "second": {"300 K": [-368, -184, -67, null], "600 K": [-288, -276, -129, -5], "900 K": [-186, -236, -172, -19]}, "third": {"300 K": [-346, -164, -67, null], "600 K": [-34, -250, -130, -43], "900 K": [84, -47, -172, -68]}}, "conductivity_over_relaxation_time_1e18_per_ohm_m_s": {"300 K": [0.12, 1.1, 8.3, null], "600 K": [0.22, 0.95, 7.7, 33], "900 K": [1.1, 1.4, 6.8, 31]}, "conductivity_over_relaxation_time_by_axis_1e18_per_ohm_m_s": {"best conducting": {"300 K": [0.17, 1.6, 12, null], "600 K": [0.3, 1.4, 11, 51], "900 K": [1.4, 1.9, 9.3, 47]}, "second": {"300 K": [0.13, 1.2, 10, null], "600 K": [0.25, 1.1, 9.6, 33], "900 K": [1.2, 1.7, 8.8, 31]}, "third": {"300 K": [0.045, 0.39, 2.6, null], "600 K": [0.096, 0.32, 2.5, 16], "900 K": [0.56, 0.6, 2.4, 15]}}, "undoped_seebeck_coefficient_microvolt_per_K": {"300 K": -345, "600 K": -169, "900 K": -111}, "undoped_seebeck_coefficient_with_scattering_by_density_of_states_microvolt_per_K": {"300 K": -643, "600 K": -343, "900 K": -236}, "undoped_seebeck_coefficient_by_axis_microvolt_per_K": {"best conducting": {"300 K": -547, "600 K": -246, "900 K": -138}, "second": {"300 K": -313, "600 K": -212, "900 K": -177}, "third": {"300 K": 42, "600 K": 118, "900 K": 98}}, "undoped_conductivity_over_relaxation_time_1e18_per_ohm_m_s": {"300 K": 0.0014, "600 K": 0.17, "900 K": 1.1}, "undoped_conductivity_over_relaxation_time_by_axis_1e18_per_ohm_m_s": {"best conducting": {"300 K": 0.0018, "600 K": 0.23, "900 K": 1.4}, "second": {"300 K": 0.0017, "600 K": 0.2, "900 K": 1.2}, "third": {"300 K": 0.00079, "600 K": 0.091, "900 K": 0.56}}, "undoped_carriers_of_each_sign_per_cm3": {"300 K": 9300000000000000.0, "600 K": 1.4e+18, "900 K": 9.9e+18}, "fermi_level_above_the_conduction_band_bottom_eV": {"300 K": [-0.04, 0.03, 0.17, null], "600 K": [-0.12, -0.03, 0.15, 0.49], "900 K": [-0.1, -0.07, 0.11, 0.47]}, "conductivity_mass_in_electron_masses": {"300 K": [0.25, 0.26, 0.34, null], "600 K": [0.3, 0.3, 0.36, 0.85], "900 K": [0.36, 0.36, 0.42, 0.91]}, "seebeck_mass_in_electron_masses": {"300 K": [0.38, 0.39, 0.44, null], "600 K": [0.41, 0.42, 0.47, 0.29], "900 K": [0.45, 0.46, 0.49, 0.4]}, "highest_power_factor_over_relaxation_time_1e10_W_per_m_K2_s": {"300 K": 3.8, "600 K": 11, "900 K": 17}, "doping_at_that_power_factor_per_cm3": {"300 K": 2e+19, "600 K": 9e+19, "900 K": 1e+20}, "seebeck_coefficient_at_that_power_factor_microvolt_per_K": {"300 K": -145, "600 K": -121, "900 K": -143}, "gap_of_these_bands_eV": 0.39}, "ground_state": {"method": "r²SCAN+rVV10", "program": "dft", "energy_above_hull_meV_per_atom": 62, "magnetic_order": "none"}, "notes_on_the_results": {"notes": ["The undoped crystal's own electrons and holes change the coefficient by 10 μV/K or more up to 10¹⁸ per cm³ at 600 K and up to 10¹⁹ at 900 K, and the second set's often at heavier doping and lower temperature too. Those values hang on the gap, and on giving electrons and holes the same relaxation time. r²SCAN usually makes a gap too narrow. HSE06 gives these bands a gap of 0.57 eV.", "The bands have a gap of 0.39 eV, against a gap of 0.63 eV without spin–orbit coupling.", "Within 0.3 eV of their bottom, the conduction bands have minima at a point near k = (0.06, 0, 0.17) (2 valleys) and at a point near k = (0.75, 0, −0.15) (2 valleys, 0.18 eV higher). Here k is in the reciprocal axes of the conventional cell. Valleys with a barrier of under 15 meV between them count as one. Where two bands cross, the interpolation can make the crossing look like a valley.", "The sums count the calculated bands' states within 1.2 eV of the band edges, with BoltzTraP2's limit on the Fermi function's argument (fd._FD_XMAX) set to 60. For the second set, our script finds the mean squared velocity at each energy in bins of 0.005 meV, on up to eight randomly shifted k-meshes.", "BoltzTraP2 interpolated the bands from 1,601 k-points that symmetry leaves distinct, and misses further points near the edges by about 1 meV. The crystal's lattice planes lie up to 9.5 Å apart, so each k-point near a band edge was put on a line of 12 across the zone, at right angles to those planes. As a check, the sums were repeated with lines of half as many, and with a Fourier series that is smoother from one line to the next, each time with other random shifts. That changes the given tables of Seebeck coefficients and conductivities by 1% or less, with a coefficient's size taken as at least 86 μV/K and at most 500.", "A null Seebeck coefficient at one doping is where the Fermi level would lie over 0.5 eV beyond the gap, which wasn't calculated.", "The remaining notes are on the crystal's structure and ground state.", "The crystal lies 62 meV per atom above another structure of this formula, a measured one (COD 9011965) in space group R-3m."]}, "run_times": {"this_property": ["r²SCAN single point, 2 runs (10 atoms): 9 s (40 k-points) and 14 s (144 k-points) on 4 vCPUs (AMD EPYC).", "r²SCAN single point with band energies (10 atoms, 96 k-points, bands at 140 k-points): 14 s on 16 vCPUs (AMD EPYC).", "r²SCAN single point with band energies, 4 runs (10 atoms, 96 k-points): from 16 s (bands at 10 k-points) to 21 s (bands at 39 k-points) on 4 vCPUs (AMD EPYC), summing to 72 s.", "r²SCAN+SOC single point with band energies, 10 runs (10 atoms, 81 k-points): from 29 s (bands at 43 k-points) to 2.0 min (bands at 212 k-points) on 16 vCPUs, summing to 12 min.", "BoltzTraP2, band interpolation and Boltzmann transport, 3 runs (10 atoms, 9 bands): from 55 s (1,358 irreducible k-points) to 81 s (1,601 irreducible k-points) on 4 vCPUs (AMD EPYC), summing to 3.3 min.", "BoltzTraP2, band interpolation and search for valleys (10 atoms, 9 bands, 546 irreducible k-points): 12 s on 4 vCPUs (Intel Xeon).", "Together these used 3.5 vCPU-hours."]}}